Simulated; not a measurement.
{"formula": "Rb2CaHfTe4", "space_group": "P2/m", "property": "spin–orbit splittings at the band edges", "method": {"name": "r²SCAN with spin–orbit coupling", "program": "dft", "known_error": "In our tests on 11 semiconductors with no atom heavier than tellurium, r²SCAN's split-off energies were typically 5% under the measured ones (in Carrier and Wei, arXiv:cond-mat/0403409), while its gaps are usually too narrow, and its spin splittings have had only one test against measurement (Sakano et al., arXiv:1205.3005)."}, "notes": ["The bands, and so the gap, were made self-consistent with spin–orbit coupling, with no atom moved.", "The crystal has an inversion, which with time reversal keeps every level twofold, so no band's spins are split.", "The remaining notes are on the crystal's structure and ground state.", "Without spin–orbit coupling, a narrow gap in r²SCAN+rVV10 of a compound of Sb, Te, Hg or Tl can be too wide as well as too narrow.", "With spin–orbit coupling a gap in r²SCAN+rVV10 is usually too narrow, so it needn't be nearer the real one than the gap without."], "caution": "Some of these results are doubtful; see the notes after them.", "structure": {"cell": {"a": 7.744, "b": 4.369, "c": 8.734, "beta": 106.26}, "sites": [["Rb", "1a", 0, 0, 0], ["Rb", "1e", 0.5, 0.5, 0], ["Ca", "1f", 0, 0.5, 0.5], ["Hf", "1g", 0.5, 0, 0.5], ["Te", "2m", 0.2568, 0, 0.6982], ["Te", "2n", 0.2879, 0.5, 0.3069]], "relaxed_in": "r²SCAN+rVV10", "starting_structure": "a calculated one from the Alexandria database"}, "values": {"r²SCAN_gap_without_the_coupling_eV": 0.65, "r²SCAN_gap_with_the_coupling_eV": 0.47, "valence_top_at": "Γ", "conduction_bottom_at": "Γ", "valence_spin_splitting_meV": 0, "valence_spin_splitting_coefficient_α_eV_Å": 0, "conduction_spin_splitting_meV": 0, "conduction_spin_splitting_coefficient_α_eV_Å": 0}, "ground_state": {"method": "r²SCAN+rVV10", "program": "dft", "energy_above_hull_meV_per_atom": 19, "magnetic_order": "none"}, "notes_on_the_results": {"notes": ["Without the coupling, the valence edge at Γ has three levels within 618 meV. With it, the second pair of levels there lies 342 meV lower than the first, and the third 1.12 eV lower. The closest fit to one threefold level has a split-off energy of 835 meV. That doesn't count as a value, since levels so far apart may be unrelated, and fit by chance.", "Without the coupling, the conduction edge isn't a threefold level that lies clear of the other bands, so it gets no split-off energy."]}, "run_times": {"this_property": ["r²SCAN single point, 2 runs (8 atoms): 18 s (36 k-points) and 42 s (140 k-points) on 4 vCPUs (Intel Xeon).", "r²SCAN single point with band energies (8 atoms, 80 k-points, bands at 137 k-points): 24 s on 16 vCPUs (Intel Xeon).", "r²SCAN single point with band energies (8 atoms, 80 k-points, bands at 5 k-points): 24 s on 4 vCPUs (Intel Xeon).", "r²SCAN+SOC single point with band energies (8 atoms, 48 k-points, with a search for the band edges over many further k-points): 18 s on 16 vCPUs (Intel Xeon).", "Together these used 17 vCPU-minutes."]}}